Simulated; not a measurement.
{"formula": "KTlBeF6", "space_group": "P2_1/m", "property": "relaxed structure and formation energy", "method": {"name": "r²SCAN", "program": "our DFT code", "known_error": "On oxides and halides in our tests, it missed measured formation enthalpies by 0.07 eV per atom and volumes by 1% on average. Its competing phases and elements may have used any of our builds. Put on one zero, their energies agreed within 0.13 meV per atom in nine of ten, but about one magnetic run in fifty ended in another state."}, "notes": ["A learned potential took the relaxation's first steps, and DFT finished it. No distortion of lower symmetry was looked for, except any that an order of spins or orbitals brings, so the crystal may be unstable against one.", "The values with spin–orbit coupling rest on a further run, with no atom moved. All the others leave it out. In our tests on six compounds, our DFT code and VASP differed by 0.01 eV per atom on average in the coupling's effect on the formation energy.", "The hull is built from a list of measured and predicted phases of these elements, in the same method. Most of those were relaxed by a learned potential and then loosely by DFT, which in a few left the potential's cell as it was.", "Without spin–orbit coupling, which lowers free atoms of Tl, Pb, Bi and Po, the cohesive energy is too high.", "A label such as F1 counts that element's sites, in the structure's order.", "The formation energy is relative to bcc K, hcp Tl, hcp Be and F₂ molecules.", "Our list of phases has no other structure of this formula, so none was compared.", "The gap of a halide in r²SCAN is typically 25 to 35% too narrow, by our tests."], "structure": {"cell": {"a": 6.363, "b": 5.773, "c": 6.782, "beta": 112.68}, "sites": [["K", "2e", 0.064, 0.25, 0.2096], ["Tl", "2e", 0.3883, 0.25, 0.8231], ["Be", "2e", 0.7612, 0.25, 0.5352], ["F", "2e", 0.5353, 0.25, 0.5657], ["F", "2e", 0.9712, 0.25, 0.7485], ["F", "4f", 0.222, 0.5345, 0.5978], ["F", "4f", 0.3192, 0.0008, 0.0431]], "relaxed_in": "r²SCAN", "before_relaxation": {"source": "a guess, made by putting other elements into another crystal's structure, and relaxing or resizing it with learned potentials", "space_group": "P2_1/m", "cell": {"a": 6.36, "b": 5.765, "c": 6.818, "beta": 112.9}, "sites": [["K", "2e", 0.0649, 0.25, 0.2097], ["Tl", "2e", 0.3878, 0.25, 0.8223], ["Be", "2e", 0.7612, 0.25, 0.5357], ["F", "2e", 0.5352, 0.25, 0.5652], ["F", "2e", 0.9709, 0.25, 0.7499], ["F", "4f", 0.2214, 0.534, 0.596], ["F", "4f", 0.3201, 0.0006, 0.043]]}}, "values": {"formation_energy_eV_per_atom": -2.793, "energy_above_hull_meV_per_atom": 0, "cohesive_energy_eV_per_atom": 4.13, "band_gap_eV": 3.94, "gap_is_direct": false, "least_direct_gap_eV": 4.03, "density_g_per_cm3": 5.29, "volume_Å3_per_atom": 12.77, "magnetic_order": "none", "formation_energy_with_spin_orbit_eV_per_atom": -2.777, "band_gap_with_spin_orbit_eV": 3.95, "least_direct_gap_with_spin_orbit_eV": 4.04, "dimensions_of_bonding": 3, "is_polar": false, "nearest_neighbours_Å": {"Be–F": 1.53, "Tl–F": 2.21, "K–F": 2.72}, "neighbours": {"K": "12 F at 2.72 to 3.04 Å [distorted KF₁₂ anticuboctahedron]", "Tl": "8 F at 2.21 to 2.50 Å", "Be": "4 F (1 at 1.53, 1 at 1.55 and 2 at 1.56 Å) [BeF₄ tetrahedron, angles 105 to 113°]", "F1": "1 Be at 1.53 Å, 1 Tl at 2.28 Å and 1 K at 3.04 Å", "F2": "1 Be at 1.55 Å, 1 Tl at 2.50 Å and 3 K (2 at 2.92 and 1 at 2.95 Å)", "F3": "1 Be at 1.56 Å, 1 Tl at 2.21 Å and 2 K at 2.90 and 2.93 Å", "F4": "2 Tl at 2.23 and 2.25 Å (110° apart) and 2 K at 2.72 and 2.79 Å"}, "shortest_distances_of_other_pairs_Å": {"K–Be": 3.33, "Tl–Be": 3.61, "Tl–Tl": 3.67, "K–Tl": 3.87, "K–K": 3.91}, "lowest_mixture_of_other_formulas": [{"formula": "KTl2F7", "space_group": "C2/m", "share_of_atoms": 0.556, "formation_energy_eV_per_atom": -2.268, "structure_is_by_analogy": true}, {"formula": "KBe2F5", "space_group": "C2", "share_of_atoms": 0.444, "formation_energy_eV_per_atom": -3.43, "structure_is_by_analogy": true}], "energy_above_that_mixture_meV_per_atom": -9}, "notes_on_the_results": {"notes": ["Through its 8 F, Tl shares edges with 2 Tl, and corners with 4 Be. Through its 4 F, Be shares corners with 4 Tl. That count leaves out K.", "The relaxed crystal is itself among the listed phases, one built by analogy with a form of KYBeF₆.", "No moments survive from a start with parallel spins.", "The band gap is indirect, from the zone-boundary point k = (0.5, 0, 0) to Γ. The least direct gap lies at Γ. Here k is in the reciprocal axes of the conventional cell."]}, "run_times": {"relaxation_and_ground_state": ["The learned potential PET-MAD, first guess at the structure, which DFT may not use (18 atoms): 12 s on 4 vCPUs (AMD EPYC).", "Our DFT code, r²SCAN single point, 2 runs (18 atoms): 9 s (30 k-points) and 34 s (40 k-points, spin-polarised) on 4 vCPUs (Intel Xeon).", "Our DFT code, r²SCAN single point (18 atoms, 180 k-points): 18 s on 16 vCPUs (Intel Xeon).", "Our DFT code, r²SCAN relaxation (18 atoms, 40 k-points, 5 steps): 8 s on 16 vCPUs (Intel Xeon).", "Our DFT code, r²SCAN single point with band energies (18 atoms, 40 k-points, bands at 114 k-points): 7 s on 16 vCPUs (Intel Xeon).", "Our DFT code, r²SCAN single point with band energies (18 atoms, 40 k-points, bands at 26 k-points): 15 s on 4 vCPUs (Intel Xeon).", "Our DFT code, r²SCAN+SOC single point with band energies (18 atoms, 30 k-points, bands at 13 k-points): 8 s on 16 vCPUs (Intel Xeon).", "Together these used 16 vCPU-minutes."]}}